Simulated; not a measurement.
{"formula": "Ca3Ga2", "space_group": "Immm", "property": "electric field gradients and quadrupole couplings", "method": {"name": "r²SCAN", "program": "dft", "known_error": "In our tests on 74 crystals, 83 quadrupole couplings of various elements lay typically 10% from the measured ones, and within 25% four times in five, though small ones can be far off."}, "notes": ["The gradients are for atoms at rest. Vzz is the tensor's principal value of largest size. A coupling is the size of eQVzz/h, for the isotope's tabulated quadrupole moment Q (Stone, IAEA, INDC(NDS)-0833, 2021). A site's number counts its element's sites in the structure's order."], "caution": "Some of these results are doubtful; see the notes after them.", "values": {"sites": {"Ca1": {"Vzz_1e21_V_per_m2": 5.05, "asymmetry": 0.5, "isotope": "43Ca", "quadrupole_coupling_size_MHz": 4.99, "highest_NQR_line_MHz": 1.04}, "Ca2": {"Vzz_1e21_V_per_m2": -1.41, "asymmetry": 0.42, "isotope": "43Ca", "quadrupole_coupling_size_MHz": 1.4, "highest_NQR_line_MHz": 0.294}, "Ga": {"Vzz_1e21_V_per_m2": 7.75, "asymmetry": 0.51, "Vzz_axis": "along c", "isotope": "69Ga", "quadrupole_coupling_size_MHz": 32.0, "highest_NQR_line_MHz": 16.7}}}, "structure": {"cell": {"a": 4.951, "b": 6.795, "c": 8.055}, "sites": [["Ca", "2a", 0, 0, 0], ["Ca", "4j", 0.5, 0, 0.2919], ["Ga", "4h", 0, 0.1847, 0.5]], "relaxed_in": "r²SCAN", "starting_structure": "a calculated one from the Alexandria database"}, "ground_state": {"method": "r²SCAN", "program": "dft", "energy_above_hull_meV_per_atom": 21, "magnetic_order": "none"}, "notes_on_the_results": {"notes": ["By Löwdin's projections, Ga's p orbital along the axis of Vzz holds 0.84 electrons, and the two across it 0.94 each on average. These counts move charge from anions to cations, so they compare only between sites with like neighbours, and to about 0.03 electron. In our tests an imbalance of under 0.2 electron followed the gradient poorly.", "At Ca1 and Ca2, a coarser mesh of k-points may change the gradient by up to a quarter, or by 0.04 × 10²¹ V/m² where it is small.", "The remaining notes are on the crystal's structure and ground state.", "Another structure of this formula, one built by analogy with a form of Eu₃Ga₂, in space group C2/c, lies 12 meV per atom below the crystal."]}, "run_times": {"this_property": ["r²SCAN single point with electric field gradients (5 atoms, 2,880 k-points): 13 s on 16 vCPUs (AMD EPYC).", "r²SCAN single point with electric field gradients (5 atoms, 1,440 k-points): 17 s on 4 vCPUs (AMD EPYC).", "r²SCAN single point (5 atoms, 600 k-points): 16 s on 4 vCPUs (AMD EPYC).", "Together these used 5.7 vCPU-minutes."]}}